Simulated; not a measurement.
{"material": "amorphous Si₇₁Li₂₉ oxide", "family": "silicate glasses and oxynitrides", "design": {"base": "Si", "second": "Li", "second_percent": 29, "third": null, "third_percent": 0, "fourth": null, "fourth_percent": 0, "nitrogen": 0}, "nominal_atomic_percent": {"Li": 11.31, "O": 61.01, "Si": 27.68}, "method": "One cell of this glass, which learned potentials quenched from the melt and DFT then relaxed. One cell's values scatter about the glass's. Springs kept the hot anions from pairing. So fast a quench leaves more disorder than a real glass has, and the composition may really crystallise or unmix. VASP then calculated the cells in r²SCAN+rVV10 at one k-point, without spin. A cell counts as relaxed if no force is over 0.15 eV/Å. A learned potential proposes how the ions follow a strain or a field, and directions in which it slides are pinned. That can leave one cell's modulus a fifth too high. The moduli are Voigt's averages, an upper bound. Neighbours are counted within 1.32 times the cation's usual distance to its three nearest anions, and their means are over the cations. The mean bond length averages each kind of bond's median. The formation energy is from the elements' crystals and molecules, whose runs had their own cutoff and k-meshes, with no correction. The electrons' responses are plain r²SCAN's. The spectrum is of independent electrons on a finer mesh, with the empty bands raised by HSE06's shift. Tauc's line is fitted where α is 30,000 to 200,000 per cm, and no gap is given where it ends well below the cells' lowest transitions. The index is at 633 nm, from ε∞ in a finite field, with that spectrum's dispersion.", "check_against_measurements": {"summary": "Against measurements on dense films and bulk glasses of oxides and oxynitrides, this method's mean error, and its root-mean-square error in a change, were: density 1% low and 5% (45 cases); Young's modulus 18% low and 21% (29 cases); index 1% high and 3% (34 cases); dielectric constant κ 3% low and 37% (76 cases); Tauc gap 13% low and 23% (31 cases, and 1 with no value). Over amorphous materials of all sorts, they were 1% high and 2% for 50 bond lengths, and 1% high and 13% for 53 coordination numbers. No formation energy or thermal conductivity was compared.", "properties": {"density": {"bar": "met", "least_change_taken_as_resolved": "12%"}, "Young's modulus": {"bar": "missed, with an error in a change of 21% (23% among films), against a bar of 11% and 64% for predicting no change", "least_change_taken_as_resolved": "26%"}, "refractive index": {"bar": "missed, with an error in a change of 4.1% among films, against a bar of 3.5% and 19% for predicting no change", "least_change_taken_as_resolved": "7%"}, "dielectric constant κ": {"bar": "missed, with an error in a change of 37% (45% among films), against a bar of 15% and 90% for predicting no change", "least_change_taken_as_resolved": "57%"}, "Tauc gap": {"bar": "missed, with an error in a change of 23%, against a bar of 9% and 39% for predicting no change", "least_change_taken_as_resolved": "26%"}, "mean bond length": {"bar": "missed, with an error in a change of 2.7% among films, against a bar of 2% and 22% for predicting no change", "least_change_taken_as_resolved": "4%"}, "mean coordination number": {"bar": "missed, with an error in a change of 13% (15% among films), against a bar of 10% and 69% for predicting no change", "least_change_taken_as_resolved": "17%"}}}, "atoms_in_the_cell": {"Li": 10, "O": 59, "Si": 27}, "density_g_per_cm3": 2.381, "youngs_modulus_gpa": 70.973, "mean_coordination": 3.919, "mean_bond_length_angstrom": 1.711, "formation_energy_ev_per_atom": -2.87, "bulk_modulus_gpa": 41.507, "shear_modulus_gpa": 29.207, "failures": [], "structure_from_the_learned_potential": {"cubic_cell_side_angstrom": 10.754, "positions_angstrom": {"Li": [[8.245, 2.446, 4.524], [2.202, 9.461, 1.342], [7.247, 4.559, 5.565], [2.819, 1.636, 0.64], [1.233, 9.943, 5.503], [2.907, 7.314, 5.312], [0.563, 7.279, 6.335], [1.761, 8.781, 8.007], [1.546, 1.536, 8.025], [5.341, 3.406, 9.764]], "O": [[9.524, 1.755, 1.721], [1.372, 1.004, 6.186], [7.085, 4.478, 10.106], [7.406, 4.37, 7.595], [1.184, 7.48, 4.623], [8.674, 6.547, 9.962], [8.321, 4.771, 1.667], [3.533, 3.024, 10.232], [5.136, 7.816, 3.779], [10.255, 1.309, 9.89], [7.423, 8.867, 4.328], [1.196, 3.398, 8.814], [10.66, 3.15, 6.554], [7.094, 8.875, 10.246], [5.412, 2.019, 2.577], [9.053, 10.429, 5.674], [0.541, 3.804, 2.306], [1.794, 4.831, 0.233], [3.324, 5.274, 6.031], [7.432, 6.431, 3.311], [6.356, 10.544, 1.488], [3.449, 1.232, 8.409], [8.563, 4.235, 4.261], [3.012, 9.265, 2.917], [10.708, 1.952, 4.117], [3.117, 5.155, 8.699], [0.233, 9.049, 6.919], [10.073, 6.182, 3.207], [4.59, 4.018, 4.136], [5.841, 8.645, 7.179], [4.029, 2.774, 6.393], [1.075, 1.383, 1.514], [3.576, 9.505, 8.199], [9.623, 9.745, 3.212], [2.637, 10.576, 10.533], [5.085, 0.299, 6.667], [8.481, 8.17, 6.923], [2.025, 3.298, 4.872], [7.738, 0.67, 10.236], [5.238, 10.702, 9.871], [6.594, 6.644, 0.75], [8.727, 8.099, 1.331], [6.957, 6.552, 8.324], [2.511, 7.375, 7.194], [3.745, 9.128, 5.505], [9.132, 10.261, 8.329], [8.471, 2.031, 8.093], [9.563, 4.717, 8.604], [7.005, 2.534, 5.849], [5.853, 2.329, 8.225], [6.673, 6.713, 5.696], [3.171, 3.526, 2.1], [0.91, 5.439, 7.224], [5.636, 4.38, 1.604], [5.176, 10.505, 3.836], [10.362, 10.042, 0.72], [0.577, 8.091, 2.049], [1.955, 5.916, 2.644], [7.587, 0.668, 3.644]], "Si": [[6.126, 0.591, 2.876], [7.991, 5.333, 8.907], [3.696, 10.661, 9.38], [4.633, 1.675, 7.366], [0.082, 2.302, 2.551], [8.869, 0.876, 9.102], [6.598, 10.352, 10.656], [0.839, 2.312, 5.479], [8.414, 10.119, 4.226], [6.998, 7.528, 7.084], [3.489, 3.827, 5.321], [2.511, 5.827, 7.359], [6.649, 7.453, 4.23], [4.553, 9.534, 6.868], [10.469, 0.884, 0.678], [4.222, 9.198, 3.879], [0.771, 6.915, 3.215], [4.73, 3.496, 2.601], [1.903, 4.544, 1.816], [2.458, 4.051, 9.715], [9.973, 8.938, 1.848], [6.937, 5.061, 0.886], [8.675, 5.354, 3.168], [0.084, 4.162, 7.827], [7.225, 2.788, 7.372], [9.46, 9.47, 6.959], [7.794, 7.543, 0.117]]}}, "structure_relaxed_by_dft": {"cubic_cell_side_angstrom": 10.731, "positions_angstrom": {"Li": [[8.261, 2.428, 4.532], [2.176, 9.399, 1.326], [7.217, 4.56, 5.541], [2.831, 1.624, 0.681], [1.3, 9.833, 5.465], [2.917, 7.276, 5.291], [0.547, 7.242, 6.332], [1.742, 8.749, 8.027], [1.528, 1.508, 8.002], [5.36, 3.393, 9.765]], "O": [[9.483, 1.773, 1.707], [1.39, 0.97, 6.149], [7.089, 4.453, 10.078], [7.406, 4.369, 7.557], [1.178, 7.507, 4.619], [8.667, 6.544, 9.918], [8.327, 4.771, 1.654], [3.55, 3.009, 10.235], [5.102, 7.802, 3.778], [10.242, 1.32, 9.852], [7.403, 8.838, 4.308], [1.213, 3.377, 8.805], [10.655, 3.121, 6.546], [7.079, 8.867, 10.202], [5.388, 2.003, 2.541], [9.019, 10.403, 5.674], [0.527, 3.82, 2.303], [1.801, 4.834, 0.227], [3.323, 5.277, 5.993], [7.393, 6.4, 3.294], [6.356, 10.494, 1.497], [3.427, 1.235, 8.402], [8.568, 4.224, 4.253], [2.974, 9.264, 2.923], [10.663, 1.953, 4.11], [3.142, 5.122, 8.671], [0.234, 9.019, 6.918], [10.043, 6.205, 3.212], [4.598, 3.999, 4.123], [5.824, 8.633, 7.154], [4.004, 2.79, 6.404], [1.066, 1.4, 1.517], [3.56, 9.487, 8.196], [9.607, 9.723, 3.21], [2.604, 10.552, 10.522], [5.066, 0.307, 6.661], [8.457, 8.137, 6.912], [2.026, 3.28, 4.844], [7.719, 0.687, 10.221], [5.214, 10.693, 9.87], [6.58, 6.628, 0.725], [8.696, 8.087, 1.325], [6.917, 6.529, 8.316], [2.527, 7.363, 7.187], [3.714, 9.122, 5.5], [9.096, 10.234, 8.32], [8.455, 2.03, 8.06], [9.554, 4.695, 8.584], [6.967, 2.531, 5.819], [5.843, 2.335, 8.213], [6.646, 6.688, 5.683], [3.157, 3.529, 2.102], [0.931, 5.413, 7.209], [5.64, 4.367, 1.597], [5.157, 10.489, 3.836], [10.316, 10.037, 0.71], [0.579, 8.083, 2.023], [1.953, 5.921, 2.649], [7.573, 0.671, 3.642]], "Si": [[6.115, 0.588, 2.87], [7.982, 5.316, 8.879], [3.674, 10.644, 9.375], [4.614, 1.682, 7.364], [0.061, 2.32, 2.547], [8.848, 0.883, 9.079], [6.584, 10.337, 10.634], [0.849, 2.286, 5.459], [8.394, 10.093, 4.221], [6.97, 7.503, 7.074], [3.486, 3.82, 5.301], [2.531, 5.812, 7.343], [6.619, 7.43, 4.216], [4.529, 9.519, 6.862], [10.44, 0.901, 0.67], [4.192, 9.191, 3.877], [0.772, 6.927, 3.211], [4.721, 3.487, 2.583], [1.894, 4.55, 1.813], [2.476, 4.032, 9.7], [9.944, 8.927, 1.837], [6.937, 5.048, 0.875], [8.663, 5.349, 3.16], [0.101, 4.139, 7.815], [7.207, 2.786, 7.343], [9.436, 9.44, 6.954], [7.778, 7.536, 0.098]]}}, "run_times": ["melt and quench on the learned potential PET-MAD-S 1.6 (with VASP's single points, to correct its pressure), 6 runs (96 to 102 atoms): 6,478 to 9,008 s each on 4 vCPUs (AMD EPYC).", "r²SCAN+rVV10 relaxation in VASP, 6 runs (96 to 102 atoms): 179 to 558 s each on 16 vCPUs (AMD EPYC, Intel Xeon).", "r²SCAN response to a field in VASP, 4 runs (96 to 102 atoms): 753 to 1,499 s each on 16 vCPUs (AMD EPYC, Intel Xeon).", "r²SCAN+rVV10 force constants in VASP, 4 runs (96 to 102 atoms): 387 to 514 s each on 16 vCPUs (AMD EPYC, Intel Xeon).", "r²SCAN+rVV10 elastic constants in VASP, 6 runs (96 to 102 atoms): 583 to 1,127 s each on 16 vCPUs (AMD EPYC, Intel Xeon).", "HSE06 levels in VASP, 4 runs (96 to 102 atoms): 134 to 450 s each on 16 vCPUs (AMD EPYC, Intel Xeon).", "r²SCAN optical spectrum in VASP, 4 runs (96 to 102 atoms): 313 to 894 s each on 16 vCPUs (AMD EPYC, Intel Xeon).", "r²SCAN response to a field in VASP (again, by damped steps, as the Born charges had missed their sum rule) (102 atoms): 2,359 s on 16 vCPUs (AMD EPYC)."]}